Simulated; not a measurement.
{"formula": "V4Cr2Ga", "space_group": "R-3m", "property": "electric field gradients and quadrupole couplings", "method": {"name": "r²SCAN", "program": "dft", "known_error": "In our tests on 74 crystals, none a known magnet or with a U, 83 quadrupole couplings lay typically 10% from the measured ones, but small ones can be far off, and in four salts with nearly degenerate d orbitals Fe's Mössbauer splittings were mostly 1.6 to 3 times too large."}, "notes": ["The gradients are for atoms at rest. Vzz is the tensor's principal value of largest size. A coupling is the size of eQVzz/h, for the isotope's tabulated quadrupole moment Q (Stone, IAEA, INDC(NDS)-0833, 2021). A site's number counts its element's sites in the structure's order.", "The gradients are those of the magnetic state, whose order, uneven filling of the orbitals or slight distortion can give a site a gradient or an asymmetry that the structure's symmetry forbids. Where it makes a site's atoms differ, the largest is given. An NQR line leaves out the hyperfine field of that order, which would split it.", "The remaining notes are on the crystal's structure and ground state.", "r²SCAN puts the magnetic metals Cr, Fe and Co too low in energy beside many of their compounds, so one that has been made can seem unstable, most of all where that element is among its competing phases.", "r²SCAN can give a metal moments that are too large, or that the real one lacks, and can choose the wrong order."], "caution": "Some of these results are doubtful; see the notes after them.", "values": {"sites": {"V1": {"Vzz_1e21_V_per_m2": 1.64, "asymmetry": 0.0, "isotope": "51V", "quadrupole_coupling_size_MHz": 2.06, "highest_NQR_line_MHz": 0.441}, "V2": {"Vzz_1e21_V_per_m2": 1.88, "asymmetry": 0.0, "isotope": "51V", "quadrupole_coupling_size_MHz": 2.37, "highest_NQR_line_MHz": 0.508}, "Cr": {"Vzz_1e21_V_per_m2": 1.24, "asymmetry": 0.0, "isotope": "53Cr", "quadrupole_coupling_size_MHz": 4.49, "highest_NQR_line_MHz": 2.24}, "Ga": {"Vzz_1e21_V_per_m2": 1.45, "asymmetry": 0.0, "Vzz_axis": "along c (towards a neighbouring Cr)", "isotope": "69Ga", "quadrupole_coupling_size_MHz": 5.98, "highest_NQR_line_MHz": 2.99}}}, "structure": {"cell": {"a": 4.262, "c": 18.062}, "sites": [["V", "6c", 0, 0, 0.2844], ["V", "6c", 0, 0, 0.4262], ["Cr", "6c", 0, 0, 0.1449], ["Ga", "3a", 0, 0, 0]], "relaxed_in": "r²SCAN", "starting_structure": "a calculated one from the Alexandria database"}, "ground_state": {"method": "r²SCAN", "program": "dft", "energy_above_hull_meV_per_atom": 127, "magnetic_order": "antiferromagnetic"}, "notes_on_the_results": {"notes": ["By Löwdin's projections, Ga's p orbital along the axis of Vzz holds 0.98 electrons, and the two across it 0.98 each on average. These counts move charge from anions to cations, so they compare only between sites with like neighbours, and to about 0.03 electron. In our tests an imbalance of under 0.2 electron followed the gradient poorly.", "At V1, V2 and Cr, a coarser mesh of k-points may change the gradient by up to a quarter, or by 0.04 × 10²¹ V/m² where it is small."]}, "run_times": {"this_property": ["r²SCAN single point with electric field gradients, 2 runs (7 atoms, spin-polarised): 2.7 min (2,048 k-points) and 4.4 min (5,324 k-points) on 16 vCPUs (Intel Xeon).", "r²SCAN single point (7 atoms, 1,323 k-points, spin-polarised): 77 s on 16 vCPUs (Intel Xeon).", "Together these used 2.2 vCPU-hours."]}}